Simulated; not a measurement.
{"material": "amorphous SiO₂/largely crystalline HfO₂ with an oxide layer of 75% Lu and 25% P", "family": "dipole layers between amorphous silica and largely crystalline hafnia", "design": {"dopant": "Lu", "codopant": "P", "share": 25}, "added_cations_1e14_per_cm2": {"Lu": 5.44, "P": 1.81}, "method": "Learned potentials made this structure. NEP89 quenched the two films, and PET-MAD relaxed them, and then, with every mass set to 25 u, melted the middle of the stack at 5000 K, held it at 3200 K for 4.5 ps, cooled it to 1400 K in 9 ps and then to 100 K, and relaxed it. r²SCAN at 500 eV (PAW, Γ point, dipole correction) then relaxed it for up to 12 steps, towards 0.12 eV/Å. Atoms tagged 0 stayed where the potentials put them, and those tagged 2 moved as one body. The undoped stacks' and crystalline oxides' values were calculated beforehand in the DFT code, with the same PAW files. A threshold shift is the vacuum step of a blank, which is the same stack with a layer of HfO₂, less this stack's. In trials with P alone, no chain of bonds joined the silica to the hafnia in 3 of 16 cells. The shift of such a cell is that of two separate faces with the oxide between them, and not of a bonded gate stack.", "check_against_measurements": "This method missed its check: for six elements, differences between mean shifts were 0.32 V off, where 0.25 was allowed and predicting no change gives 0.44. That supports a large change's direction, and not its size. The other quantities are unchecked. No measured shift was compared for Lu. No measured shift was compared for P.", "limits": "There is no silicon channel, gate metal or fixed charge, and the layer was put at the interface by hand. The potentials have no explicit long-range electrostatics. PET-MAD's energies favour large dipoles more than r²SCAN's do, so it probably exaggerates differences between layers. The slab's free faces can set its gap. The melt's height is fixed by an assumed volume for each oxide, which the added thickness mostly repeats.", "note": "This is one small glass. Its step scatters from glass to glass by 0.6 to 1.2 V, depending on the layer, so only the mean of many is a prediction. A state's shares are as the DFT code divides it among the atoms, and another division would give other shares.", "zero_of_the_shifts": "The blank only adds HfO₂ to HfO₂, which should shift nothing, yet its vacuum step lies 0.26 ± 0.05 V from that of the stack with no layer, for an unknown cause. So the zero of these shifts is unsure by about that much, and those from the blank were mostly more negative than the measured ones.", "threshold_shift_of_all_cells_V": {"mean": -0.301, "standard_error": 0.088, "cells": 125, "mean_from_the_stack_with_no_layer": -0.046}, "r2SCAN": {"vacuum_step_hafnia_less_silica_eV": -0.972, "slab_gap_eV": 3.901, "highest_filled_state_shares": {"O": 0.84, "Si": 0.01, "Hf": 0.04, "Lu": 0.11, "P": 0.0}, "lowest_empty_state_shares": {"O": 0.49, "Si": 0.02, "Hf": 0.06, "Lu": 0.43, "P": 0.0}, "threshold_shift_V": -0.653, "largest_force_left_eV_per_angstrom": 0.222, "dopants": {"Lu": {"effective_coordination_number": 5.0, "oxygen_bond_angstrom": 2.207, "share_of_its_oxygens_on_Si": 0.52, "share_of_its_oxygens_on_Hf": 0.39}, "P": {"effective_coordination_number": 3.86, "oxygen_bond_angstrom": 1.531, "share_of_its_oxygens_on_Si": 0.12, "share_of_its_oxygens_on_Hf": 0.5}}, "Si_O_Si_bridges": 42, "oxygens_on_one_Si": 12, "O_O_bonds": 0}, "structure_from_the_learned_potentials": {"cell_angstrom": [10.5, 10.5, 29.0], "elements": "O Si O O O O O O O O O O O Si Si Si O O Si Si O O O O Si Si O Si Si O Si O Si O O O O Si O Si Si O O O Si O O O O O Si O O O O O O O Si O Si O Si O O Si Si Si Si O O O O Hf O O O Hf O O O Hf O O Hf O O Hf Hf O O Hf O O O O Hf O O O O Hf Hf O Hf O Hf Hf O Hf O O O Hf O O Hf O O Hf O O O Hf Hf O Hf O O O O Hf Hf O O Hf O O O O O Hf O O O O Lu O O O Lu P Lu Lu O O O Lu O O O O O O Lu P", "tags": "1001100011101111001100100000111001101100011111010110100111100001110011001211212221112211222111111221212222212112122211212211211122122112211122211111111111111111111111", "positions_angstrom": [[0.168, 4.146, 14.722], [8.002, 7.991, 5.958], [7.133, 3.147, 7.329], [7.999, 6.516, 9.411], [3.495, 6.129, 10.794], [8.863, 3.274, 5.422], [6.727, 7.056, 5.572], [1.797, 2.548, 8.408], [9.666, 4.811, 11.69], [8.423, 9.14, 14.052], [3.803, 7.272, 15.224], [3.029, 1.208, 6.494], [10.12, 7.358, 13.078], [6.993, 9.609, 11.426], [0.447, 4.06, 11.165], [4.99, 6.841, 14.303], [7.755, 9.486, 5.297], [6.931, 1.698, 5.073], [6.8, 9.274, 14.239], [3.527, 7.495, 11.616], [6.109, 5.636, 7.705], [7.339, 0.576, 7.433], [10.495, 2.715, 10.409], [2.779, 5.827, 8.31], [5.842, 5.8, 6.118], [6.678, 1.872, 8.2], [9.803, 2.257, 7.877], [6.895, 0.259, 5.874], [4.86, 9.045, 9.417], [9.973, 2.137, 13.453], [0.826, 2.927, 13.726], [10.271, 7.116, 8.09], [10.006, 3.238, 6.559], [0.2, 9.737, 11.999], [6.287, 10.021, 12.874], [5.298, 10.439, 5.876], [4.012, 3.839, 9.728], [5.474, 3.61, 10.498], [10.113, 4.796, 7.005], [2.876, 5.554, 6.71], [8.895, 7.682, 8.748], [6.518, 2.526, 9.744], [8.356, 0.048, 11.172], [6.015, 9.963, 10.133], [0.782, 8.45, 12.907], [1.479, 3.58, 12.4], [8.03, 8.326, 7.543], [1.418, 4.821, 10.15], [1.516, 6.285, 6.125], [7.337, 8.058, 11.553], [9.808, 10.021, 10.639], [4.183, 9.732, 8.042], [9.479, 8.628, 9.899], [0.881, 2.665, 5.91], [4.234, 6.1, 5.987], [1.015, 9.144, 14.353], [4.637, 7.143, 12.732], [3.781, 8.743, 10.598], [2.946, 5.077, 9.725], [3.01, 3.944, 6.517], [10.464, 6.344, 6.666], [6.355, 4.455, 5.302], [4.367, 0.51, 7.08], [5.166, 3.336, 12.06], [0.158, 0.407, 9.556], [6.403, 6.226, 9.168], [2.219, 2.569, 6.828], [7.271, 3.165, 5.717], [0.37, 1.956, 9.06], [5.533, 7.591, 9.136], [9.401, 7.14, 5.66], [5.075, 1.674, 7.982], [7.354, 7.679, 20.168], [9.179, 10.373, 23.5], [5.278, 6.108, 17.856], [0.531, 10.408, 19.662], [5.678, 8.91, 22.106], [7.816, 3.59, 18.493], [2.179, 1.132, 21.92], [2.179, 3.658, 22.108], [7.429, 1.167, 23.875], [0.076, 9.198, 18.002], [5.278, 5.231, 14.65], [2.009, 2.197, 14.525], [7.428, 7.791, 22.396], [3.927, 6.417, 23.867], [1.476, 4.432, 16.763], [5.375, 4.47, 16.77], [2.179, 10.375, 23.501], [3.93, 9.225, 23.927], [9.177, 1.127, 21.916], [5.809, 6.487, 19.732], [7.544, 2.297, 20.25], [4.242, 3.017, 15.866], [3.627, 10.486, 15.391], [1.886, 5.109, 19.394], [5.649, 1.695, 19.572], [3.929, 1.167, 23.871], [2.179, 8.908, 22.109], [9.286, 7.482, 17.811], [5.679, 6.384, 21.914], [2.139, 6.986, 19.633], [3.928, 2.542, 22.4], [9.178, 3.653, 22.111], [5.679, 5.126, 23.496], [7.426, 3.977, 23.926], [3.927, 7.793, 22.398], [0.753, 3.743, 18.595], [7.428, 9.225, 23.923], [7.849, 0.307, 16.839], [3.863, 2.231, 20.332], [0.43, 3.974, 23.926], [8.591, 1.554, 15.512], [5.68, 10.376, 23.5], [9.18, 8.904, 22.108], [0.426, 6.415, 23.876], [9.384, 1.099, 19.815], [7.371, 5.185, 19.707], [9.182, 6.377, 21.915], [2.862, 1.41, 16.316], [2.173, 6.381, 21.917], [3.929, 3.976, 23.926], [0.552, 2.434, 20.29], [2.244, 1.09, 19.752], [0.428, 7.788, 22.401], [0.655, 6.495, 15.578], [9.022, 6.602, 19.575], [4.084, 0.828, 18.103], [0.429, 9.224, 23.927], [7.428, 6.418, 23.867], [8.717, 10.15, 18.653], [2.178, 5.125, 23.499], [7.428, 2.54, 22.401], [0.273, 7.574, 20.218], [1.994, 2.243, 18.119], [0.429, 2.539, 22.4], [5.678, 3.659, 22.105], [3.185, 9.748, 19.693], [7.356, 4.122, 16.546], [9.488, 2.374, 18.256], [5.681, 1.133, 21.919], [9.179, 5.124, 23.5], [0.426, 1.165, 23.871], [9.552, 4.858, 18.645], [5.607, 3.553, 18.581], [6.376, 7.705, 14.482], [9.223, 7.41, 15.302], [8.327, 5.696, 14.27], [1.657, 7.879, 17.911], [2.109, 7.819, 12.294], [3.955, 3.674, 13.806], [1.265, 5.13, 15.44], [8.515, 3.626, 14.733], [8.453, 6.404, 12.24], [4.317, 8.787, 17.629], [2.44, 5.03, 14.507], [6.514, 10.012, 15.64], [2.669, 8.748, 16.03], [6.177, 5.12, 10.338], [1.436, 10.426, 16.97], [4.017, 7.307, 20.26], [5.678, 10.092, 19.389], [9.514, 9.56, 16.27], [6.907, 1.64, 17.907], [9.898, 0.145, 14.382], [4.348, 9.845, 18.659]]}, "structure_after_r2SCAN": {"cell_angstrom": [10.5, 10.5, 29.0], "elements": "O Si O O O O O O O O O O O Si Si Si O O Si Si O O O O Si Si O Si Si O Si O Si O O O O Si O Si Si O O O Si O O O O O Si O O O O O O O Si O Si O Si O O Si Si Si Si O O O O Hf O O O Hf O O O Hf O O Hf O O Hf Hf O O Hf O O O O Hf O O O O Hf Hf O Hf O Hf Hf O Hf O O O Hf O O Hf O O Hf O O O Hf Hf O Hf O O O O Hf Hf O O Hf O O O O O Hf O O O O Lu O O O Lu P Lu Lu O O O Lu O O O O O O Lu P", "tags": "1001100011101111001100100000111001101100011111010110100111100001110011001211212221112211222111111221212222212112122211212211211122122112211122211111111111111111111111", "positions_angstrom": [[0.115, 4.568, 14.599], [8.002, 7.991, 5.958], [7.133, 3.147, 7.329], [7.974, 6.542, 9.425], [3.366, 6.149, 10.878], [8.863, 3.274, 5.422], [6.727, 7.056, 5.572], [1.797, 2.548, 8.408], [9.571, 4.881, 11.478], [8.487, 9.716, 13.882], [3.897, 7.913, 15.106], [3.029, 1.208, 6.494], [9.984, 7.65, 12.916], [6.986, 9.817, 11.264], [0.378, 4.13, 11.029], [5.054, 7.348, 14.217], [7.755, 9.486, 5.297], [6.931, 1.698, 5.073], [6.868, 9.804, 14.052], [3.43, 7.599, 11.581], [6.109, 5.636, 7.705], [7.339, 0.576, 7.433], [10.555, 2.66, 10.43], [2.779, 5.827, 8.31], [5.842, 5.8, 6.118], [6.678, 1.872, 8.2], [9.803, 2.257, 7.877], [6.895, 0.259, 5.874], [4.831, 9.071, 9.393], [10.009, 2.438, 13.504], [0.803, 3.332, 13.661], [10.271, 7.116, 8.09], [10.006, 3.238, 6.559], [0.27, 9.919, 11.801], [6.295, 10.395, 12.646], [5.298, 10.439, 5.876], [3.979, 3.885, 9.753], [5.452, 3.67, 10.506], [10.113, 4.796, 7.005], [2.876, 5.554, 6.71], [8.895, 7.682, 8.748], [6.484, 2.576, 9.744], [8.353, 0.176, 10.87], [5.952, 10.074, 10.008], [0.714, 8.694, 12.797], [1.43, 3.912, 12.303], [8.03, 8.326, 7.543], [1.334, 4.838, 9.97], [1.516, 6.285, 6.125], [7.26, 8.267, 11.465], [9.816, 10.076, 10.5], [4.183, 9.732, 8.042], [9.497, 8.594, 9.914], [0.881, 2.665, 5.91], [4.234, 6.1, 5.987], [0.968, 9.376, 14.243], [4.629, 7.403, 12.638], [3.689, 8.78, 10.502], [2.9, 5.108, 9.738], [3.01, 3.944, 6.517], [10.464, 6.344, 6.666], [6.355, 4.455, 5.302], [4.367, 0.51, 7.08], [5.15, 3.52, 12.088], [0.182, 0.374, 9.375], [6.372, 6.261, 9.154], [2.219, 2.569, 6.828], [7.271, 3.165, 5.717], [0.387, 1.948, 9.036], [5.512, 7.619, 9.127], [9.401, 7.14, 5.66], [5.075, 1.674, 7.982], [7.386, 8.307, 20.096], [9.212, 11.051, 23.401], [5.374, 6.715, 17.725], [0.561, 11.055, 19.443], [5.712, 9.588, 22.007], [7.847, 4.205, 18.409], [2.212, 1.811, 21.821], [2.213, 4.336, 22.009], [7.462, 1.845, 23.776], [-0.06, 9.732, 17.885], [5.269, 5.75, 14.611], [2.07, 2.762, 14.444], [7.461, 8.469, 22.297], [3.96, 7.096, 23.768], [1.442, 4.924, 16.619], [5.408, 5.051, 16.691], [2.212, 11.053, 23.402], [3.963, 9.903, 23.828], [9.21, 1.805, 21.818], [5.846, 7.136, 19.62], [7.57, 2.938, 20.146], [4.224, 3.59, 15.801], [3.558, 11.067, 15.382], [1.921, 5.782, 19.211], [5.679, 2.317, 19.481], [3.962, 1.845, 23.772], [2.212, 9.586, 22.01], [9.305, 8.04, 17.917], [5.713, 7.062, 21.816], [2.16, 7.656, 19.512], [3.962, 3.22, 22.301], [9.212, 4.331, 22.012], [5.712, 5.805, 23.397], [7.459, 4.655, 23.827], [3.96, 8.472, 22.299], [0.774, 4.36, 18.499], [7.461, 9.903, 23.824], [7.674, 0.768, 16.777], [3.889, 2.88, 20.221], [0.463, 4.652, 23.827], [8.587, 1.998, 15.59], [5.713, 11.054, 23.401], [9.214, 9.582, 22.009], [0.459, 7.093, 23.777], [9.426, 1.725, 19.701], [7.37, 5.797, 19.637], [9.215, 7.055, 21.816], [2.841, 2.05, 16.241], [2.206, 7.06, 21.818], [3.962, 4.655, 23.827], [0.6, 3.082, 20.202], [2.268, 1.711, 19.692], [0.461, 8.466, 22.302], [0.388, 6.9, 15.495], [9.055, 7.154, 19.609], [4.026, 1.422, 18.02], [0.462, 9.902, 23.828], [7.461, 7.096, 23.768], [8.682, 10.785, 18.587], [2.212, 5.804, 23.4], [7.461, 3.218, 22.302], [0.33, 8.23, 20.157], [1.917, 2.756, 18.008], [0.462, 3.217, 22.301], [5.712, 4.337, 22.006], [3.194, 10.348, 19.615], [7.386, 4.681, 16.444], [9.514, 3.009, 18.179], [5.714, 1.811, 21.82], [9.212, 5.803, 23.401], [0.46, 1.843, 23.772], [9.58, 5.439, 18.64], [5.622, 4.164, 18.501], [6.483, 8.194, 14.349], [8.992, 7.812, 14.921], [8.202, 5.968, 13.979], [1.647, 8.565, 17.787], [2.026, 7.938, 12.267], [3.906, 4.211, 13.73], [1.146, 5.623, 15.306], [8.469, 3.965, 14.635], [8.423, 6.571, 11.946], [4.303, 9.388, 17.533], [2.334, 5.624, 14.379], [6.444, 10.592, 15.38], [2.637, 9.292, 15.902], [6.143, 5.183, 10.333], [1.063, 11.042, 16.501], [4.048, 7.94, 20.147], [5.686, 10.703, 19.244], [9.199, 9.864, 16.239], [6.884, 2.245, 17.804], [10.12, 0.568, 14.71], [4.335, 10.45, 18.562]]}, "run_times": ["melt and quench of 2 cells with the learned potential PET-MAD, 64 runs (166 atoms): 4,031 to 7,036 s each on 4 vCPUs (AMD EPYC).", "r²SCAN relaxation, 126 runs (166 atoms): 109 to 1,159 s each on 16 vCPUs (AMD EPYC, Intel Xeon).", "HSE06 single point, 4 runs (166 atoms): 487 to 1,197 s each on 16 vCPUs (AMD EPYC, Intel Xeon)."]}